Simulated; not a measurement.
{"material": "amorphous SiO₂/largely crystalline HfO₂ with an oxide layer of 75% Ac and 25% Gd", "family": "dipole layers between amorphous silica and largely crystalline hafnia", "design": {"dopant": "Gd", "codopant": "Ac", "share": 75}, "added_cations_1e14_per_cm2": {"Ac": 5.44, "Gd": 1.81}, "method": "Learned potentials made this structure. NEP89 quenched the two films, and PET-MAD relaxed them, and then, with every mass set to 25 u, melted the middle of the stack at 5000 K, held it at 3200 K for 4.5 ps, cooled it to 1400 K in 9 ps and then to 100 K, and relaxed it. r²SCAN in VASP at 420 eV (PAW, Γ point, dipole correction) then relaxed it for up to 12 steps, towards 0.12 eV/Å. Atoms tagged 0 stayed where the potentials put them, and those tagged 2 moved as one body. A threshold shift is the vacuum step of a blank, which is the same stack with a layer of HfO₂, less this stack's. The learned potential is poor for open 4f shells, so it melted Y in place of Gd, and only the DFT relaxation tells the two apart. There Gd is trivalent, with its 4f electrons held in the core, so their levels are left out of the gap. Our DFT code has no PAW file of Eu, Gd or Yb with 4f in the core, so VASP calculated these cells. The undoped ones are our DFT code's.", "check_against_measurements": "This method missed its check: for six elements, differences between mean shifts were 0.32 V off, where 0.25 was allowed and predicting no change gives 0.44. That supports a large change's direction, and not its size. The other quantities are unchecked. No measured shift was compared for Ac. Measured with Gd alone, in other stacks: about −0.35 V from a cap of unknown dose, though +0.11 V without the gate's silicon overlayer (Caraveo-Frescas et al., Applied Physics Letters, 2012).", "limits": "There is no silicon channel, gate metal or fixed charge, and the layer was put at the interface by hand. The potentials have no explicit long-range electrostatics. PET-MAD's energies favour large dipoles more than r²SCAN's do, so it probably exaggerates differences between layers. The slab's free faces can set its gap. The melt's height is fixed by an assumed volume for each oxide, which the added thickness mostly repeats.", "note": "This is one small glass. Its step scatters from glass to glass by 0.6 to 1.2 V, depending on the layer, so only the mean of many is a prediction. A state's shares are of its weight inside VASP's PAW spheres, and another division would give other shares.", "zero_of_the_shifts": "The blank only adds HfO₂ to HfO₂, which should shift nothing, yet its vacuum step lies 0.26 ± 0.05 V from that of the stack with no layer, for an unknown cause. So the zero of these shifts is unsure by about that much, and those from the blank were mostly more negative than the measured ones.", "threshold_shift_of_all_cells_V": {"mean": -0.62, "standard_error": 0.065, "cells": 128, "mean_from_the_stack_with_no_layer": -0.355}, "r2SCAN": {"vacuum_step_hafnia_less_silica_eV": -0.958, "slab_gap_eV": 4.044, "highest_filled_state_shares": {"Si": 0.0, "O": 0.96, "Hf": 0.0, "Gd": 0.02, "Ac": 0.02}, "lowest_empty_state_shares": {"Si": 0.07, "O": 0.35, "Hf": 0.21, "Gd": 0.05, "Ac": 0.33}, "threshold_shift_V": -0.586, "largest_force_left_eV_per_angstrom": 0.093, "dopants": {"Ac": {"effective_coordination_number": 5.69, "oxygen_bond_angstrom": 2.55, "share_of_its_oxygens_on_Si": 0.58, "share_of_its_oxygens_on_Hf": 0.58}, "Gd": {"effective_coordination_number": 5.03, "oxygen_bond_angstrom": 2.316, "share_of_its_oxygens_on_Si": 0.2, "share_of_its_oxygens_on_Hf": 0.8}}, "Si_O_Si_bridges": 41, "oxygens_on_one_Si": 14, "O_O_bonds": 0}, "structure_from_the_learned_potentials": {"cell_angstrom": [10.5, 10.5, 30.0], "elements": "Si O Si Si Si O O O O Si O O Si O O O O O Si O O Si O O Si Si O Si O Si O O O O Si O O Si O Si O O O Si Si O Si Si Si O Si O O O Si O O O O O O O O Si O O O O O Si O O Hf O Hf O O O O O O Hf O O O Hf Hf O Hf O O Hf Hf Hf O O Hf O Hf O O Hf Hf Hf O Hf O O O Hf O O Hf Hf Hf O O O O O O Hf O O Hf O O O O O O O O O O Hf O O Hf Hf O O O O Gd Ac O O Ac O Ac O O Ac Ac Gd Ac O O O O O O O", "tags": "00001001110001000001110011011001110110111000011011000011100110111100100022121212221221212222211121112112212222112212212112211122222111111211111111111111111111111111", "positions_angstrom": [[8.664, 9.329, 6.449], [10.185, 8.838, 6.388], [7.684, 6.596, 6.302], [7.259, 2.282, 8.728], [8.957, 8.988, 11.29], [2.057, 10.131, 6.37], [5.978, 1.662, 7.934], [2.634, 5.9, 12.15], [8.189, 2.74, 14.727], [2.804, 2.419, 9.28], [9.453, 3.037, 5.455], [3.985, 9.291, 7.845], [4.941, 5.082, 6.475], [10.065, 9.549, 10.27], [10.035, 4.465, 7.704], [1.264, 8.725, 8.434], [8.048, 9.364, 7.969], [1.68, 3.224, 8.501], [7.469, 8.053, 8.769], [4.884, 9.553, 10.315], [6.106, 7.745, 12.076], [1.992, 0.979, 11.824], [6.226, 5.941, 5.959], [8.746, 0.332, 5.839], [5.367, 4.44, 9.407], [6.762, 2.164, 14.321], [8.416, 2.32, 7.613], [7.009, 0.814, 11.634], [4.186, 3.295, 9.676], [5.539, 1.998, 6.388], [4.389, 0.881, 6.118], [0.318, 4.105, 14.002], [1.316, 7.762, 10.945], [7.254, 1.34, 10.112], [3.386, 0.126, 7.16], [2.171, 2.262, 10.76], [0.43, 4.954, 10.121], [2.026, 5.938, 6.323], [5.87, 10.293, 12.359], [5.072, 8.99, 11.817], [6.834, 3.769, 9.209], [6.88, 1.986, 5.466], [7.811, 8.13, 5.701], [4.512, 8.522, 9.147], [0.859, 4.606, 8.618], [0.628, 1.114, 12.644], [6.257, 6.055, 12.096], [1.22, 8.806, 6.812], [2.823, 7.255, 11.336], [5.456, 5.304, 10.794], [9.922, 4.499, 6.075], [8.8, 5.603, 5.68], [1.813, 5.718, 7.924], [5.887, 7.891, 8.628], [0.279, 6.84, 16.87], [5.295, 5.674, 13.332], [8.282, 10.341, 11.974], [4.932, 5.23, 8.079], [3.539, 5.602, 5.857], [2.027, 10.218, 10.718], [7.779, 5.637, 12.163], [0.9, 5.006, 5.559], [3.611, 7.381, 9.89], [1.08, 9.107, 10.011], [7.952, 8.158, 10.293], [9.337, 8.072, 12.535], [4.967, 3.49, 6.164], [1.839, 7.519, 6.07], [3.293, 1.244, 12.729], [8.409, 1.913, 6.042], [7.998, 6.759, 7.917], [3.024, 1.074, 8.403], [6.308, 5.238, 23.019], [7.42, 3.488, 22.728], [4.803, 0.062, 20.42], [10.141, 10.485, 22.531], [6.402, 3.183, 18.775], [7.75, 1.738, 24.542], [6.771, 6.771, 18.97], [4.941, 1.735, 24.494], [10.14, 3.48, 22.527], [3.644, 10.485, 24.118], [3.066, 9.743, 20.243], [2.171, 10.484, 22.726], [7.421, 10.49, 22.729], [5.246, 10.323, 16.666], [1.056, 1.735, 23.008], [1.502, 6.664, 15.797], [1.058, 8.735, 23.01], [2.499, 8.736, 24.54], [2.499, 1.738, 24.534], [8.896, 3.485, 24.115], [1.058, 5.234, 23.009], [10.238, 3.507, 20.412], [6.186, 1.629, 20.926], [6.38, 0.745, 15.024], [6.309, 8.739, 23.017], [4.194, 1.701, 16.814], [2.159, 5.311, 19.174], [3.828, 4.881, 20.082], [4.892, 10.488, 22.534], [5.232, 6.841, 20.228], [1.186, 4.343, 15.747], [8.895, 10.487, 24.117], [7.752, 5.236, 24.545], [2.24, 8.796, 18.815], [10.193, 1.736, 24.487], [4.942, 5.236, 24.493], [2.17, 6.985, 22.727], [6.305, 1.738, 23.018], [8.972, 1.883, 20.328], [3.066, 4.324, 14.79], [3.644, 6.984, 24.119], [3.642, 3.485, 24.118], [10.321, 0.132, 20.36], [10.138, 6.984, 22.527], [4.942, 8.735, 24.49], [3.439, 7.155, 19.179], [2.499, 5.235, 24.539], [8.684, 9.918, 19.346], [0.945, 1.734, 20.883], [8.898, 6.985, 24.118], [7.752, 8.741, 24.544], [3.824, 1.916, 19.796], [4.357, 3.629, 16.191], [5.414, 5.27, 16.465], [4.891, 6.985, 22.534], [10.194, 5.233, 24.484], [4.891, 3.485, 22.535], [2.171, 3.487, 22.722], [10.194, 8.73, 24.486], [6.177, 5.174, 20.964], [0.58, 8.767, 20.695], [9.711, 8.031, 16.852], [0.917, 5.277, 20.834], [7.45, 1.402, 19.126], [1.067, 3.537, 18.924], [7.42, 6.989, 22.734], [9.08, 10.047, 17.192], [5.106, 3.388, 20.392], [7.257, 9.461, 16.766], [5.833, 8.716, 20.848], [0.799, 10.46, 18.481], [5.836, 0.167, 18.654], [2.22, 1.789, 18.14], [7.568, 4.98, 17.601], [2.791, 4.371, 17.36], [10.087, 5.355, 16.749], [10.178, 5.67, 12.173], [1.03, 2.421, 16.162], [9.168, 7.155, 20.253], [8.525, 1.463, 17.507], [8.977, 4.853, 19.608], [7.557, 9.088, 14.369], [3.963, 6.869, 14.972], [10.175, 1.806, 14.456], [3.853, 3.587, 12.565], [3.431, 9.554, 17.415], [6.831, 2.062, 12.63], [9.415, 10.376, 15.232], [0.95, 6.975, 18.4], [5.454, 3.108, 14.532], [3.644, 8.349, 12.344], [5.188, 8.799, 15.27]]}, "structure_after_r2SCAN": {"cell_angstrom": [10.5, 10.5, 30.0], "elements": "Si O Si Si Si O O O O Si O O Si O O O O O Si O O Si O O Si Si O Si O Si O O O O Si O O Si O Si O O O Si Si O Si Si Si O Si O O O Si O O O O O O O O Si O O O O O Si O O Hf O Hf O O O O O O Hf O O O Hf Hf O Hf O O Hf Hf Hf O O Hf O Hf O O Hf Hf Hf O Hf O O O Hf O O Hf Hf Hf O O O O O O Hf O O Hf O O O O O O O O O O Hf O O Hf Hf O O O O Gd Ac O O Ac O Ac O O Ac Ac Gd Ac O O O O O O O", "tags": "00001001110001000001110011011001110110111000011011000011100110111100100022121212221221212222211121112112212222112212212112211122222111111211111111111111111111111111", "positions_angstrom": [[8.664, 9.329, 6.449], [10.185, 8.838, 6.388], [7.684, 6.596, 6.302], [7.259, 2.282, 8.728], [9.029, 8.937, 11.23], [2.057, 10.131, 6.37], [5.978, 1.662, 7.934], [2.661, 5.899, 12.12], [8.183, 2.855, 14.974], [2.806, 2.418, 9.279], [9.453, 3.037, 5.455], [3.985, 9.291, 7.845], [4.941, 5.082, 6.475], [10.094, 9.552, 10.204], [10.035, 4.465, 7.704], [1.264, 8.725, 8.434], [8.048, 9.364, 7.969], [1.68, 3.224, 8.501], [7.469, 8.053, 8.769], [4.884, 9.577, 10.296], [6.119, 7.781, 12.006], [2.016, 0.948, 11.816], [6.226, 5.941, 5.959], [8.746, 0.332, 5.839], [5.377, 4.448, 9.401], [6.892, 2.158, 14.322], [8.416, 2.32, 7.613], [7.126, 0.804, 11.635], [4.202, 3.292, 9.646], [5.539, 1.998, 6.388], [4.389, 0.881, 6.118], [0.4, 3.986, 13.927], [1.346, 7.776, 10.946], [7.298, 1.366, 10.112], [3.386, 0.126, 7.16], [2.194, 2.247, 10.757], [0.444, 4.938, 10.107], [2.026, 5.938, 6.323], [5.909, 10.37, 12.314], [5.089, 9.049, 11.812], [6.841, 3.774, 9.192], [6.88, 1.986, 5.466], [7.811, 8.13, 5.701], [4.512, 8.522, 9.147], [0.859, 4.606, 8.618], [0.623, 1.044, 12.589], [6.28, 6.092, 12.076], [1.22, 8.806, 6.812], [2.853, 7.272, 11.345], [5.49, 5.325, 10.765], [9.922, 4.499, 6.075], [8.8, 5.603, 5.68], [1.813, 5.718, 7.924], [5.887, 7.891, 8.628], [0.479, 6.68, 16.734], [5.321, 5.688, 13.297], [8.327, 10.251, 11.911], [4.932, 5.23, 8.079], [3.539, 5.602, 5.857], [2.067, 10.216, 10.681], [7.801, 5.688, 12.184], [0.9, 5.006, 5.559], [3.623, 7.382, 9.885], [1.114, 9.107, 10.005], [8.004, 8.109, 10.265], [9.449, 8.04, 12.472], [4.967, 3.49, 6.164], [1.839, 7.519, 6.07], [3.316, 1.193, 12.713], [8.409, 1.913, 6.042], [7.998, 6.759, 7.917], [3.024, 1.074, 8.403], [6.642, 5.004, 22.779], [7.754, 3.255, 22.489], [5.109, -0.139, 20.217], [10.476, 10.252, 22.291], [6.746, 2.909, 18.601], [8.085, 1.506, 24.303], [7.079, 6.537, 18.75], [5.276, 1.502, 24.255], [10.474, 3.248, 22.287], [3.978, 10.252, 23.878], [3.305, 9.75, 19.935], [2.506, 10.251, 22.486], [7.756, 10.257, 22.489], [5.463, 10.215, 16.513], [1.391, 1.502, 22.768], [1.584, 6.593, 15.547], [1.392, 8.502, 22.771], [2.834, 8.503, 24.3], [2.833, 1.504, 24.294], [9.23, 3.252, 23.876], [1.392, 5.001, 22.769], [10.586, 3.295, 20.173], [6.525, 1.394, 20.724], [6.569, 0.706, 14.978], [6.643, 8.506, 22.777], [4.393, 1.59, 16.701], [2.49, 5.15, 18.992], [4.242, 4.686, 19.726], [5.226, 10.255, 22.295], [5.566, 6.605, 19.98], [1.379, 4.22, 15.6], [9.23, 10.254, 23.878], [8.087, 5.003, 24.305], [2.476, 8.597, 18.668], [10.528, 1.503, 24.247], [5.277, 5.003, 24.254], [2.505, 6.752, 22.487], [6.64, 1.505, 22.778], [9.31, 1.673, 20.148], [3.201, 4.257, 14.651], [3.979, 6.751, 23.879], [3.976, 3.252, 23.878], [10.595, -0.093, 20.163], [10.473, 6.751, 22.287], [5.276, 8.502, 24.25], [3.709, 7.019, 19.077], [2.833, 5.002, 24.3], [8.922, 9.727, 19.205], [1.281, 1.476, 20.626], [9.232, 6.752, 23.879], [8.086, 8.508, 24.304], [4.174, 1.748, 19.665], [4.477, 3.512, 16.038], [5.643, 5.023, 16.342], [5.225, 6.752, 22.294], [10.528, 5.0, 24.244], [5.225, 3.252, 22.295], [2.505, 3.254, 22.482], [10.528, 8.497, 24.247], [6.524, 4.962, 20.756], [0.931, 8.563, 20.472], [9.855, 7.813, 16.833], [1.262, 5.022, 20.646], [7.781, 1.158, 18.97], [1.469, 3.332, 18.745], [7.754, 6.756, 22.494], [9.349, 9.848, 17.046], [5.474, 3.188, 20.171], [7.49, 9.37, 16.625], [6.119, 8.496, 20.629], [0.976, 10.185, 18.255], [6.095, 0.004, 18.472], [2.514, 1.458, 18.089], [7.885, 4.572, 17.267], [2.982, 4.488, 17.118], [10.318, 5.184, 16.633], [10.258, 5.656, 12.176], [1.273, 2.312, 16.024], [9.373, 6.908, 19.98], [8.891, 1.292, 17.38], [9.32, 4.587, 19.361], [7.715, 8.976, 14.248], [4.073, 6.818, 15.044], [10.247, 1.746, 14.458], [3.895, 3.597, 12.463], [3.634, 9.363, 17.226], [7.226, 2.018, 12.682], [9.649, 10.204, 15.123], [1.257, 6.774, 18.209], [5.503, 2.99, 14.355], [3.668, 8.381, 12.331], [5.395, 8.745, 15.115]]}, "run_times": ["melt and quench of 2 cells with the learned potential PET-MAD, 64 runs (164 atoms): 2,941 to 5,178 s each on 4 vCPUs (AMD EPYC, Intel Xeon).", "r²SCAN relaxation in VASP, 128 runs (164 atoms): 1,108 to 4,688 s each on 16 vCPUs (AMD EPYC, Intel Xeon).", "HSE06 single point in VASP, 4 runs (164 atoms): 1,620 to 2,258 s each on 16 vCPUs (AMD EPYC, Intel Xeon)."]}